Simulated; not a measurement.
{"formula": "NaFeO2", "space_group": "Pna2_1", "property": "effective masses", "method": {"name": "r²SCAN+U without spin–orbit coupling or phonons, as the bare bands' conductivity masses, averaged over each edge's carriers at 300 K", "program": "The DFT code and BoltzTraP2 26.3.1"}, "notes": ["A carrier's mass is the harmonic mean over directions.", "The distance to the next band is the least at one k-point, among the states within 0.1 eV of the edge.", "The moments are held in their order, which a real crystal may have lost at 300 K. Another order, even of nearly the same energy, can halve or double a heavy mass.", "These masses can depend strongly on the U, and with the same U two codes differed by a quarter in one of our tests. Real carriers in such a crystal may hop as small polarons, which are left out.", "Coordinates of k are in the reciprocal axes of the conventional cell.", "The remaining notes are on the crystal's structure and ground state.", "In our tests on oxides, the gap in r²SCAN with a U missed measured ones by 0.5 eV on average, and was about as often too wide as too narrow.", "r²SCAN+U can choose the wrong magnetic order, or give one to a crystal that really has none."], "caution": "Some of these results are doubtful; see the notes after them.", "structure": {"cell": {"a": 5.693, "b": 7.106, "c": 5.373}, "sites": [["Na", "4a", 0.0765, 0.1223, 0], ["Fe", "4a", 0.0691, 0.6268, 0.0135], ["O", "4a", 0.0452, 0.5897, 0.3575], ["O", "4a", 0.1129, 0.1611, 0.4316]], "relaxed_in": "r²SCAN+U (U = 2.5 eV on Fe)", "starting_structure": "a measured one from the Crystallography Open Database"}, "values": {"electron_mass_mₑ": 16, "electron_masses_by_direction_mₑ": {"along c": 8.7, "along b": 21, "along a": 32}, "electron_density_of_states_mass_mₑ": 12, "effective_density_of_conduction_states_at_300_K_per_cm3": 1e+21, "conduction_bottom_at": "zone-boundary point k = (0.5, 0.5, 0.5)", "distance_to_the_next_conduction_band_of_its_spin_eV": 0.0, "hole_mass_mₑ": 5.3, "hole_masses_by_direction_mₑ": {"along c": 4.2, "along a": 5.0, "along b": 8.1}, "hole_density_of_states_mass_mₑ": 8.6, "effective_density_of_valence_states_at_300_K_per_cm3": 6.3e+20, "valence_top_at": "zone-boundary point k = (0.5, 0.5, 0.5)", "distance_to_the_next_valence_band_of_its_spin_eV": 0.0}, "ground_state": {"method": "r²SCAN+U", "program": "dft", "energy_above_hull_meV_per_atom": 0, "magnetic_order": "antiferromagnetic"}, "notes_on_the_results": {"on_the_method": {"known_error": "We have no test on magnets or on bands as narrow as its electrons' and holes', whose masses depend strongly on the functional and the U, and whose real carriers often hop as small polarons."}}, "run_times": {"this_property": ["r²SCAN+U single point with band energies, 5 runs (16 atoms, 200 k-points, spin-polarised): from 38 s (bands at 78 k-points) to 75 s (bands at 320 k-points) on 16 vCPUs (AMD EPYC), summing to 4.4 min.", "BoltzTraP2, band interpolation and Boltzmann transport (16 atoms, 24 bands, 595 irreducible k-points): 11 s on 4 vCPUs (AMD EPYC).", "Together these used 71 vCPU-minutes."]}}